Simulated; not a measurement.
{"formula": "TiRhZn", "space_group": "P-3m1", "property": "electric field gradients and quadrupole couplings", "method": {"name": "r²SCAN", "program": "dft", "known_error": "In our tests on 74 crystals, 83 quadrupole couplings of various elements lay typically 10% from the measured ones, and within 25% four times in five, though small ones can be far off."}, "notes": ["The gradients are for atoms at rest. Vzz is the tensor's principal value of largest size. A coupling is the size of eQVzz/h, for the isotope's tabulated quadrupole moment Q (Stone, IAEA, INDC(NDS)-0833, 2021). A site's number counts its element's sites in the structure's order."], "caution": "Some of these results are doubtful; see the notes after them.", "structure": {"cell": {"a": 4.361, "c": 5.253}, "sites": [["Ti", "2d", "1/3", "2/3", 0.1898], ["Rh", "2d", "1/3", "2/3", 0.7008], ["Zn", "1a", 0, 0, 0], ["Zn", "1b", 0, 0, 0.5]], "relaxed_in": "r²SCAN", "starting_structure": "a calculated one from the Open Quantum Materials Database"}, "values": {"sites": {"Ti": {"Vzz_1e21_V_per_m2": 0.21, "asymmetry": 0.0, "isotope": "49Ti", "quadrupole_coupling_size_MHz": 1.24, "highest_NQR_line_MHz": 0.266}, "Rh": {"Vzz_1e21_V_per_m2": 3.72, "asymmetry": 0.0}, "Zn1": {"Vzz_1e21_V_per_m2": 1.23, "asymmetry": 0.0, "Vzz_axis": "along c (towards a neighbouring Zn)", "isotope": "67Zn", "quadrupole_coupling_size_MHz": 3.63, "highest_NQR_line_MHz": 1.09}, "Zn2": {"Vzz_1e21_V_per_m2": 2.57, "asymmetry": 0.0, "Vzz_axis": "along c (towards a neighbouring Zn)", "isotope": "67Zn", "quadrupole_coupling_size_MHz": 7.58, "highest_NQR_line_MHz": 2.27}}}, "ground_state": {"method": "r²SCAN", "program": "dft", "energy_above_hull_meV_per_atom": 26, "magnetic_order": "none"}, "notes_on_the_results": {"notes": ["At Ti and Rh, a coarser mesh of k-points may change the gradient by up to a quarter, or by 0.04 × 10²¹ V/m² where it is small."]}, "run_times": {"this_property": ["r²SCAN single point with electric field gradients (6 atoms, 5,808 k-points): 14 s on 16 vCPUs (AMD EPYC).", "r²SCAN single point with electric field gradients (6 atoms, 2,304 k-points): 47 s on 4 vCPUs (Intel Xeon).", "Together these used 6.9 vCPU-minutes."]}}